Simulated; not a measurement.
{"subject": "A step of wet etching: the Ti–O bond of Ti(OH)₃–OTi(OH)₃, attacked in water by oxalic acid, with 3 further water molecules", "context": "The cluster is a free molecule that stands for one site of TiO₂, with no lattice to hold it. A metal starts with at most four neighbours here, fewer than it has in many solids, and so may react far more easily than its film. Its levels include its uptake of water, which is taken to be fast, so they aren't like for like with a nonmetal's. It can take up only the case's own few waters, which it shares with any second metal, so it may still have too few. The etchant is met in oxalic acid. Clusters and etchants are crossed systematically, so this needn't be a workable etch, and one step's rate isn't a film's etch rate.", "cluster_smiles": "[OH][Ti]([OH])([OH])[O:2][Ti:1]([OH])([OH])[OH]", "etchant_smiles": "[OH:3]C(=O)C(O)=O", "numbered_atoms": "1 is the centre, 2 leaves it, and 3 or an atom like it attacks. Protons on N, O, S and halogens are free to move, so the names are of the starting forms.", "total_charge": 0, "method": {"search": "A learned potential (OrbMol-v2), with a correction for the solvent that we fitted to DFT, searched at random for the complexes, intermediates and saddles, with protons passing directly or by way of the other molecules. It kept only paths on which the named etchant breaks the named bond, though a water may bind the centre too, and which leave the cluster's other bonds whole. So an attack by another of the molecules, on another bond or on a capping group may be faster. It also left out structures with a further bridge to a metal, which can be much lower. Most of that search ran on a quicker network that we taught to copy the potential, which then refined the lowest. A second search tried more of the waters on each metal, and other ways of sharing them and their protons, at the minima and saddles of the likelier paths, and a third did so again at those that then seemed to decide the barrier. DFT converged those that seemed clearly lower, and ωB97M-V chose among them. B3LYP-D4 binds each of a metal's ligands about 10 kJ/mol more weakly than ωB97M-V. That, and its liking for H₃O⁺, were then allowed for in choosing those forms, the paths and the side wells. All structures are closed shells, so no path by way of radicals, or of the solid's own electrons and holes, was searched.", "structures_and_vibrations": "B3LYP-D4 in PySCF, in a C-PCM continuum of water with SMD's radii (but at least 2 Å for metals), then converged the lowest candidates, followed each saddle downhill to both its ends by relaxations in short steps, and gave the vibrations, by differences of its forces. Its basis is def2-SVP on H to F, and def2-TZVP on heavier atoms without the main groups' f functions, with diffuse functions on N, chalcogens and halogens. Every structure, vibration and energy here is from DFT or beyond. ", "energies": "Final energies are single points by PySCF, in the def2-TZVPD basis with density fitting, in SMD's continuum of water at 25 °C, with SMD18's radii for Br and I and at least 2 Å for each metal. Elements past Kr have def2's scalar-relativistic core potentials, and there is no other relativity, no spin–orbit coupling and no counterpoise correction. The second continuum is C-PCM, with 1.2 times the van der Waals radii (1.32 Å for H, and at least 2.4 Å for metals) and no surface tensions. The values in a vacuum are on the same structures. There most ions with two or more negative charges don't bind their last electrons, which only the basis holds in. CCSD(T) is a composite estimate of its basis limit in a vacuum, with ωB97M-V's solvation energy added: Hartree–Fock in quadruple zeta, MP2's correlation extrapolated from triple and quadruple zeta (both by PySCF), and Psi4's DLPNO-CCSD(T) less its local MP2 in triple zeta, with its normal cut-offs, but for a tight one on pairs and looser ones on triples. The bases are jun-cc-pV(n+d)Z for H, B to F and Al to Cl, cc-pwCVnZ for the d block, and aug-cc-pwCVnZ less its highest diffuse shell for the heavier p block, with core potentials from Cu on. The d block's outer cores and the heavier p block's d shells are correlated, and other cores are frozen. On 14 small reactions of ours, the local approximation was 0.014 eV (0.6% of their mean size) from canonical CCSD(T) on average, and at most 0.04 eV (3%), and bound every complex a little too weakly.", "charges_and_bond_orders": "Charges, Wiberg's bond orders (both in intrinsic atomic orbitals) and frontier levels are ωB97M-V's in SMD. Atoms are numbered by their lines in that point's own structure, and angles are in degrees.", "free_energies": "A free energy adds to each method's energy the zero-point and thermal terms of a rigid rotor and harmonic oscillator, with Grimme's free-rotor entropy for soft modes, at 1 mol/L. Each state is the lowest arrangement that was found for it, with no symmetry number or entropy of conformers, so values are for one bond. Changes of conformer and of hydrogen bonds, the moves of protons away from an intermediate's centre or within the reactants' and products' complexes, and a metal's uptake of water are all taken to be fast.", "barriers_and_rates": "The barrier is the largest rise in free energy along the path, from the separate reactants, their complex, or any intermediate that is reached before that rise's top. B3LYP-D4, with estimated thermal terms, judges which minima off the path are so reached. But where such a minimum seemed deep enough to raise the barrier, and its way in lay within about 30 kJ/mol of that top, ωB97M-V at 25 °C settles it for all methods. Every method's barrier is along the path that is lowest by ωB97M-V, which needn't be its own lowest. Rates are Eyring's, with no tunnelling or recrossing. The continuum is that of pure water at 25 °C at every temperature, which is a rough stand-in for a hot or concentrated bath, and its own entropy is counted in the energy. Bringing molecules together costs a gas's entropy here, so a barrier from the separate reactants probably grows too fast with temperature, by roughly 15 kJ/mol in 100 K, and these rates give no reliable activation energy."}, "known_errors": "These calculations missed their check against measurements, in every method. On 31 measured rates of molecules in water, ωB97M-V's barriers are 13 kJ/mol (17%) off on average, which is over a hundredfold in rate. It orders 49 of 53 clearly different pairs of molecules' rates rightly, but its differences are about as far off as the measured ones are large. Against 19 etch rates of Si, Ge and their compounds, each taken as one site's barrier, it's 27 kJ/mol (30%) off, and orders only 16 of 21 clear pairs rightly, so it doesn't predict selectivities. Its 22 activation energies are 30 kJ/mol (51%) too low on average. No molecule tested an oxidation, fluoride's attack on Si, or any bond of Si or Ge but Si–O, and nothing tested HfO₂, ZrO₂, a low-k film or any III–V compound but AlN. For metals, ωB97M-V's barriers are 15 kJ/mol (29%) too low on average for eight exchanges on dissolved Al and Ga. Against nine etch rates of metals' oxides they are 44 (54%) too low, and order only 8 of 14 clear pairs rightly. In our own tests, three new searches in place of the one, with an earlier and less thorough way of following them up, moved 102 barriers by 4 kJ/mol (6%) on average, 13 of them by over 10, and by at most 26. Converging and vibrating the structures again in a triple-zeta basis on every atom moved 21 smaller cases' barriers by 1.2 kJ/mol (1.4%) on average, and by at most 4. The forces leave out the grid's response. Adding it, on a finer grid, moved 34 structures' free energies by 0.3 kJ/mol on average (0.4% of a typical barrier), and by at most 3.", "separate_reactants": {"about": "The zero of every level is the cluster alone at 1 mol/L, and the etchant together with its waters at 1 mol/L, each in the continuum. Its metal has taken up no more water there, so the other levels include any that it then binds.", "cluster": {"centre": "Ti6", "centre's_charge": 1.53, "centre's_neighbours": [{"atoms": "Ti6–O5", "group": "O(Ti), which leaves", "length_ang": 1.803, "bond_order": 0.99, "charge": -0.75, "hydrogen_bonds_accepted": 0}, {"atoms": "Ti6–O7", "group": "OH", "length_ang": 1.813, "bond_order": 0.99, "charge": -0.79, "hydrogen_bonds_accepted": 0, "angle_from_the_leaving_atom": 113}, {"atoms": "Ti6–O8", "group": "OH", "length_ang": 1.843, "bond_order": 0.87, "charge": -0.8, "hydrogen_bonds_accepted": 1, "angle_from_the_leaving_atom": 102}, {"atoms": "Ti6–O9", "group": "OH", "length_ang": 1.822, "bond_order": 0.96, "charge": -0.8, "hydrogen_bonds_accepted": 0, "angle_from_the_leaving_atom": 112}], "highest_filled_eV": -11.124, "lowest_empty_eV": 0.459}, "etchant_with_its_waters": {"molecules": "C₂H₂O₄ + 3 H₂O", "highest_filled_eV": -10.812, "imaginary_modes_counted_as_real_per_cm": ["71i"]}}, "mechanism": "binding first: the metal takes a new group, beside its waters or in place of one, and the bond breaks afterwards", "lowest_path_found": [{"point": "the reactants' complex", "molecules": "Ti₂H₁₃O₁₀⁺ + C₂HO₄⁻", "free_energy_at_25_C_kJ_per_mol": {"ωB97M-V": -18.3, "PBE0-D3(BJ)": -10.0, "r²SCAN-D4": -25.5, "LC-ωPBE-D3(BJ)": -13.2, "ωB97M-V in C-PCM": -17.4}, "energy_without_thermal_terms_by_ωB97M-V_kJ_per_mol": -106.3, "centre": "Ti6", "centre's_charge": 1.48, "centre's_neighbours": [{"atoms": "Ti6–O5", "group": "O(Ti), which leaves", "length_ang": 1.777, "bond_order": 1.15, "charge": -0.69, "hydrogen_bonds_accepted": 0}, {"atoms": "Ti6–O1", "group": "OH₂", "length_ang": 2.234, "bond_order": 0.24, "charge": -0.72, "hydrogen_bonds_accepted": 0, "angle_from_the_leaving_atom": 169}, {"atoms": "Ti6–O8", "group": "OH₂", "length_ang": 2.14, "bond_order": 0.33, "charge": -0.72, "hydrogen_bonds_accepted": 0, "angle_from_the_leaving_atom": 91}, {"atoms": "Ti6–O9", "group": "OH₂", "length_ang": 2.138, "bond_order": 0.34, "charge": -0.72, "hydrogen_bonds_accepted": 0, "angle_from_the_leaving_atom": 97}, {"atoms": "Ti6–O17", "group": "OH", "length_ang": 1.878, "bond_order": 0.82, "charge": -0.78, "hydrogen_bonds_accepted": 1, "angle_from_the_leaving_atom": 96}, {"atoms": "Ti6–O18", "group": "OH", "length_ang": 1.837, "bond_order": 0.97, "charge": -0.78, "hydrogen_bonds_accepted": 0, "angle_from_the_leaving_atom": 101}]}, {"point": "saddle 1", "what": "Between the two ends of its descents, Ti6–O12 forms.", "unstable_mode_per_cm": "48i", "that_mode_mostly_changes": ["Ti6–O12"], "free_energy_at_25_C_kJ_per_mol": {"ωB97M-V": 7.4, "PBE0-D3(BJ)": 4.9, "r²SCAN-D4": -3.1, "LC-ωPBE-D3(BJ)": 7.6, "ωB97M-V in C-PCM": 9.6}, "energy_without_thermal_terms_by_ωB97M-V_kJ_per_mol": -73.6, "centre": "Ti6", "centre's_charge": 1.5, "centre's_neighbours": [{"atoms": "Ti6–O5", "group": "O(Ti), which leaves", "length_ang": 1.837, "bond_order": 0.89, "charge": -0.72, "hydrogen_bonds_accepted": 0}, {"atoms": "Ti6–O7", "group": "OH", "length_ang": 1.8, "bond_order": 1.09, "charge": -0.72, "hydrogen_bonds_accepted": 0, "angle_from_the_leaving_atom": 103}, {"atoms": "Ti6–O8", "group": "OH", "length_ang": 1.79, "bond_order": 1.1, "charge": -0.74, "hydrogen_bonds_accepted": 0, "angle_from_the_leaving_atom": 100}, {"atoms": "Ti6–O9", "group": "OH₂", "length_ang": 2.109, "bond_order": 0.36, "charge": -0.72, "hydrogen_bonds_accepted": 0, "angle_from_the_leaving_atom": 85}, {"atoms": "Ti6–O12", "group": "O(C)", "length_ang": 2.958, "bond_order": 0.06, "charge": -0.63, "hydrogen_bonds_accepted": 2, "angle_from_the_leaving_atom": 77}, {"atoms": "Ti6–O17", "group": "OH₂", "length_ang": 2.157, "bond_order": 0.32, "charge": -0.73, "hydrogen_bonds_accepted": 0, "angle_from_the_leaving_atom": 158}]}, {"point": "intermediate 1", "what": "an intermediate with the bond whole, and a new group other than water on the metal", "molecules": "Ti₂C₂H₁₂O₁₃ + H₂O", "free_energy_at_25_C_kJ_per_mol": {"ωB97M-V": -34.4, "PBE0-D3(BJ)": -20.2, "r²SCAN-D4": -37.2, "LC-ωPBE-D3(BJ)": -25.3, "ωB97M-V in C-PCM": -45.2}, "energy_without_thermal_terms_by_ωB97M-V_kJ_per_mol": -121.7, "centre": "Ti6", "centre's_charge": 1.48, "centre's_neighbours": [{"atoms": "Ti6–O5", "group": "O(Ti), which leaves", "length_ang": 1.822, "bond_order": 0.98, "charge": -0.71, "hydrogen_bonds_accepted": 0}, {"atoms": "Ti6–O7", "group": "OH", "length_ang": 1.821, "bond_order": 1.02, "charge": -0.75, "hydrogen_bonds_accepted": 0, "angle_from_the_leaving_atom": 102}, {"atoms": "Ti6–O8", "group": "OH", "length_ang": 1.875, "bond_order": 0.84, "charge": -0.79, "hydrogen_bonds_accepted": 1, "angle_from_the_leaving_atom": 96}, {"atoms": "Ti6–O9", "group": "OH₂", "length_ang": 2.21, "bond_order": 0.27, "charge": -0.73, "hydrogen_bonds_accepted": 0, "angle_from_the_leaving_atom": 169}, {"atoms": "Ti6–O10", "group": "O(C)", "length_ang": 2.072, "bond_order": 0.39, "charge": -0.6, "hydrogen_bonds_accepted": 0, "angle_from_the_leaving_atom": 88}, {"atoms": "Ti6–O17", "group": "OH₂", "length_ang": 2.161, "bond_order": 0.31, "charge": -0.73, "hydrogen_bonds_accepted": 0, "angle_from_the_leaving_atom": 92}]}, {"point": "held point 1", "what": "No lower saddle was found for this part, in which Ti6–O15 forms. In its place this is the structure relaxed with Ti6–O15 held apart, from which DFT falls to the bonded side when it's let go.", "force_left_on_that_bond_eV_per_ang": 0.06, "free_energy_at_25_C_kJ_per_mol": {"ωB97M-V": -8.3, "PBE0-D3(BJ)": 5.3, "r²SCAN-D4": -4.3, "LC-ωPBE-D3(BJ)": -6.9, "ωB97M-V in C-PCM": -0.8}, "energy_without_thermal_terms_by_ωB97M-V_kJ_per_mol": -103.5, "centre": "Ti6", "centre's_charge": 1.49, "centre's_neighbours": [{"atoms": "Ti6–O5", "group": "O(Ti), which leaves", "length_ang": 1.751, "bond_order": 1.21, "charge": -0.71, "hydrogen_bonds_accepted": 0}, {"atoms": "Ti6–O7", "group": "OH", "length_ang": 1.821, "bond_order": 1.0, "charge": -0.77, "hydrogen_bonds_accepted": 0, "angle_from_the_leaving_atom": 115}, {"atoms": "Ti6–O8", "group": "OH₂", "length_ang": 2.224, "bond_order": 0.27, "charge": -0.73, "hydrogen_bonds_accepted": 0, "angle_from_the_leaving_atom": 83}, {"atoms": "Ti6–O9", "group": "OH", "length_ang": 1.89, "bond_order": 0.79, "charge": -0.8, "hydrogen_bonds_accepted": 1, "angle_from_the_leaving_atom": 92}, {"atoms": "Ti6–O10", "group": "O(C)", "length_ang": 1.961, "bond_order": 0.55, "charge": -0.62, "hydrogen_bonds_accepted": 0, "angle_from_the_leaving_atom": 131}, {"atoms": "Ti6–O15", "group": "O(C)", "length_ang": 3.638, "bond_order": 0, "charge": -0.67, "hydrogen_bonds_accepted": 2, "angle_from_the_leaving_atom": 78}]}, {"point": "intermediate 2", "what": "an intermediate with the bond whole, and a new group other than water on the metal", "molecules": "Ti₂C₂H₁₂O₁₃ + H₂O", "free_energy_at_25_C_kJ_per_mol": {"ωB97M-V": -80.8, "PBE0-D3(BJ)": -62.8, "r²SCAN-D4": -81.1, "LC-ωPBE-D3(BJ)": -72.0, "ωB97M-V in C-PCM": -85.2}, "energy_without_thermal_terms_by_ωB97M-V_kJ_per_mol": -167.2, "centre": "Ti6", "centre's_charge": 1.48, "centre's_neighbours": [{"atoms": "Ti6–O5", "group": "O(Ti), which leaves", "length_ang": 1.861, "bond_order": 0.82, "charge": -0.67, "hydrogen_bonds_accepted": 0}, {"atoms": "Ti6–O7", "group": "OH", "length_ang": 1.858, "bond_order": 0.89, "charge": -0.76, "hydrogen_bonds_accepted": 1, "angle_from_the_leaving_atom": 94}, {"atoms": "Ti6–O8", "group": "OH₂", "length_ang": 2.232, "bond_order": 0.26, "charge": -0.73, "hydrogen_bonds_accepted": 0, "angle_from_the_leaving_atom": 86}, {"atoms": "Ti6–O9", "group": "OH", "length_ang": 1.831, "bond_order": 0.99, "charge": -0.76, "hydrogen_bonds_accepted": 0, "angle_from_the_leaving_atom": 104}, {"atoms": "Ti6–O10", "group": "O(C)", "length_ang": 2.058, "bond_order": 0.43, "charge": -0.63, "hydrogen_bonds_accepted": 0, "angle_from_the_leaving_atom": 162}, {"atoms": "Ti6–O14", "group": "O(C)", "length_ang": 2.088, "bond_order": 0.38, "charge": -0.61, "hydrogen_bonds_accepted": 1, "angle_from_the_leaving_atom": 89}]}, {"point": "saddle 2", "what": "Between the two ends of its descents, Ti6–O5 breaks.", "unstable_mode_per_cm": "187i", "that_mode_mostly_changes": ["O5–Ti6"], "free_energy_at_25_C_kJ_per_mol": {"ωB97M-V": -29.8, "PBE0-D3(BJ)": -5.7, "r²SCAN-D4": -23.6, "LC-ωPBE-D3(BJ)": -22.0, "ωB97M-V in C-PCM": -28.3}, "energy_without_thermal_terms_by_ωB97M-V_kJ_per_mol": -117.3, "centre": "Ti6", "centre's_charge": 1.51, "centre's_neighbours": [{"atoms": "Ti6–O5", "group": "O(Ti), which leaves", "length_ang": 2.571, "bond_order": 0.14, "charge": -0.64, "hydrogen_bonds_accepted": 0}, {"atoms": "Ti6–O7", "group": "OH", "length_ang": 1.878, "bond_order": 0.81, "charge": -0.78, "hydrogen_bonds_accepted": 1, "angle_from_the_leaving_atom": 88}, {"atoms": "Ti6–O8", "group": "OH", "length_ang": 1.801, "bond_order": 1.08, "charge": -0.73, "hydrogen_bonds_accepted": 0, "angle_from_the_leaving_atom": 169}, {"atoms": "Ti6–O9", "group": "OH", "length_ang": 1.859, "bond_order": 0.87, "charge": -0.78, "hydrogen_bonds_accepted": 1, "angle_from_the_leaving_atom": 78}, {"atoms": "Ti6–O12", "group": "O(C)", "length_ang": 2.044, "bond_order": 0.46, "charge": -0.62, "hydrogen_bonds_accepted": 0, "angle_from_the_leaving_atom": 74}, {"atoms": "Ti6–O15", "group": "O(C)", "length_ang": 2.077, "bond_order": 0.42, "charge": -0.64, "hydrogen_bonds_accepted": 0, "angle_from_the_leaving_atom": 74}]}, {"point": "the products' complex", "molecules": "TiC₂H₅O₈⁻ + TiH₇O₅⁺ + H₂O", "free_energy_at_25_C_kJ_per_mol": {"ωB97M-V": -54.7, "PBE0-D3(BJ)": -39.9, "r²SCAN-D4": -53.7, "LC-ωPBE-D3(BJ)": -54.3, "ωB97M-V in C-PCM": -53.8}, "energy_without_thermal_terms_by_ωB97M-V_kJ_per_mol": -151.8, "centre": "Ti6", "centre's_charge": 1.5, "centre's_neighbours": [{"atoms": "Ti6–O5", "group": "O(Ti), which leaves", "length_ang": 5.767, "bond_order": 0, "charge": -0.65, "hydrogen_bonds_accepted": 0}, {"atoms": "Ti6–O7", "group": "OH", "length_ang": 1.817, "bond_order": 1.05, "charge": -0.74, "hydrogen_bonds_accepted": 0}, {"atoms": "Ti6–O8", "group": "OH", "length_ang": 1.883, "bond_order": 0.8, "charge": -0.76, "hydrogen_bonds_accepted": 1}, {"atoms": "Ti6–O9", "group": "OH", "length_ang": 1.871, "bond_order": 0.85, "charge": -0.76, "hydrogen_bonds_accepted": 1}, {"atoms": "Ti6–O12", "group": "O(C)", "length_ang": 2.111, "bond_order": 0.36, "charge": -0.61, "hydrogen_bonds_accepted": 0}, {"atoms": "Ti6–O15", "group": "O(C)", "length_ang": 2.056, "bond_order": 0.44, "charge": -0.63, "hydrogen_bonds_accepted": 0}, {"atoms": "Ti6–O16", "group": "OH₂", "length_ang": 2.176, "bond_order": 0.31, "charge": -0.73, "hydrogen_bonds_accepted": 0}]}], "barrier": {"at_25_C_kJ_per_mol": {"ωB97M-V": 51.0, "PBE0-D3(BJ)": 57.1, "r²SCAN-D4": 57.5, "LC-ωPBE-D3(BJ)": 50.0, "ωB97M-V in C-PCM": 56.9}, "range_over_the_methods_kJ_per_mol": 7.5, "that_range_as_percent_of_ωB97M-V's_barrier": 15, "by_ωB97M-V_it_runs": "from intermediate 2 to saddle 2", "its_parts_by_ωB97M-V_kJ_per_mol": {"energy_in_a_vacuum": 62.3, "the_continuum": -12.5, "zero_point_energy": -0.2, "thermal_enthalpy": -1.4, "minus_T_times_entropy": 2.8}, "the_same_rise_by_the_structures'_B3LYP-D4_kJ_per_mol": 53.5}, "rates": [{"celsius": 25, "barrier_by_ωB97M-V_kJ_per_mol": 51.0, "log10_of_the_rate_per_second_with_1_mol_per_L_of_etchant": {"ωB97M-V": 3.9, "PBE0-D3(BJ)": 2.8, "r²SCAN-D4": 2.7, "LC-ωPBE-D3(BJ)": 4.0, "ωB97M-V in C-PCM": 2.8}}, {"celsius": 80, "barrier_by_ωB97M-V_kJ_per_mol": 51.4, "log10_of_the_rate_per_second_with_1_mol_per_L_of_etchant": {"ωB97M-V": 5.3, "PBE0-D3(BJ)": 4.4, "r²SCAN-D4": 4.3, "LC-ωPBE-D3(BJ)": 5.4, "ωB97M-V in C-PCM": 4.4}}], "net_reaction": {"about": "That bond's reaction with the neutral reagent, between separate molecules in the continuum with no explicit water, each at 1 mol/L but for water, which is pure. Against eight measured equilibria, ωB97M-V's net reactions are 28 kJ/mol (109%) too favourable for the four in which HF replaces a borate's OH, and 6 (47%) off on average for the rest.", "smiles": "O=C(O)C(=O)O + [OH][Ti]([OH])([OH])[O][Ti]([OH])([OH])[OH] >> O=C(O)C(=O)[O][Ti]([OH])([OH])[OH] + [OH][Ti]([OH])([OH])[OH]", "free_energy_at_25_C_kJ_per_mol": {"ωB97M-V": 8.3, "PBE0-D3(BJ)": 10.1, "r²SCAN-D4": 10.8, "LC-ωPBE-D3(BJ)": 7.5, "CCSD(T)": 21.4, "ωB97M-V in C-PCM": 9.7}, "energy_without_thermal_terms_by_ωB97M-V_kJ_per_mol": 20.0}, "other_saddles_or_held_points": {"about": "These are the structures' own B3LYP-D4 energies, with no thermal terms, above the reactants' complex. None is on the paths above.", "list": [{"between": ["intermediate 2", "an intermediate with the bond whole, and a new group other than water on the metal"], "is_a_saddle": true, "energy_kJ_per_mol": -6.0, "changing_bonds_ang": ["O–H 1.16", "O–H 1.25", "O–H 1.02", "O–H 1.58"]}, {"between": ["intermediate 2", "an intermediate with the bond whole, and a new group other than water on the metal"], "is_a_saddle": true, "energy_kJ_per_mol": -1.2, "changing_bonds_ang": ["O–H 1.23", "O–H 1.20"]}, {"between": ["the products' complex", "an intermediate with the bond whole, and a new group other than water on the metal"], "is_a_saddle": true, "energy_kJ_per_mol": 1.2, "changing_bonds_ang": ["O–Ti 2.56"]}, {"between": ["intermediate 1", "an intermediate with the bond whole, and a new group other than water on the metal"], "is_a_saddle": true, "energy_kJ_per_mol": 5.0, "changing_bonds_ang": ["Ti–O 2.57"]}, {"between": ["an intermediate with the bond whole, and a new group other than water on the metal", "an intermediate with the bond whole, and a new group other than water on the metal"], "is_a_saddle": true, "energy_kJ_per_mol": 19.0, "changing_bonds_ang": ["O–H 2.07", "O–H 1.42", "O–H 1.07"]}, {"between": ["intermediate 1", "an intermediate with the bond whole, and a new group other than water on the metal"], "is_a_saddle": true, "energy_kJ_per_mol": 29.9, "changing_bonds_ang": ["O–H 1.17", "O–H 1.26"]}, {"between": ["the reactants' complex", "an intermediate with the bond whole, and a new group other than water on the metal"], "is_a_saddle": true, "energy_kJ_per_mol": 30.7, "changing_bonds_ang": ["Ti–O 2.83"]}, {"between": ["an intermediate with the bond whole, and a new group other than water on the metal", "an intermediate with the bond whole, and a new group other than water on the metal"], "is_a_saddle": true, "energy_kJ_per_mol": 39.0, "changing_bonds_ang": ["O–H 1.26", "O–H 1.17"]}, {"between": ["an intermediate with the bond whole, and a new group other than water on the metal", "an intermediate with the bond whole, and a new group other than water on the metal"], "is_a_saddle": true, "energy_kJ_per_mol": 56.9, "changing_bonds_ang": ["Ti–O 3.13"]}]}, "starts_in_the_search": 25207, "series": ["M(OH)₃–OM(OH)₃, in which what changes is the element M", "Ti(OH)₃–OTi(OH)₃ with each etchant"], "structures_ang": {"the separate cluster": ["O -1.790 0.089 1.139", "Ti -1.067 1.429 0.166", "O -0.587 2.858 1.194", "O -2.197 2.038 -1.131", "O 0.405 0.627 -0.563", "Ti 1.207 -0.985 -0.468", "O 2.856 -0.917 0.282", "O 0.030 -1.947 0.574", "O 1.415 -1.752 -2.107", "H -1.312 -0.775 1.121", "H -0.229 2.789 2.094", "H -2.827 1.477 -1.610", "H 3.134 -0.312 0.989", "H 0.258 -2.747 1.076", "H 0.703 -1.872 -2.757"], "the reactants' complex": ["O -2.941 0.931 -2.088", "Ti 0.585 -0.545 2.041", "O -1.488 -1.333 2.337", "O 2.293 0.241 1.727", "O -0.299 0.613 0.888", "Ti -1.542 0.911 -0.346", "O 0.612 -0.409 3.874", "O -1.038 -0.914 -1.341", "O -0.224 1.588 -1.887", "O 1.493 -1.562 -1.232", "C 2.347 -0.648 -1.397", "O 2.158 0.486 -1.890", "C 3.785 -0.983 -0.965", "O 4.577 -1.455 -1.768", "O 4.110 -0.743 0.281", "O 1.072 -2.171 1.413", "O -2.930 0.015 0.548", "O -1.950 2.673 -0.027", "H -2.656 1.477 -2.839", "H -1.862 -1.300 3.230", "H 2.387 1.203 1.815", "H -2.153 -0.901 1.730", "H -1.358 -1.002 -2.253", "H 3.346 -0.333 0.856", "H -0.036 2.539 -1.849", "H -3.854 1.200 -1.896", "H 1.288 -2.180 0.449", "H -0.170 -0.200 4.409", "H -3.691 -0.384 0.099", "H -0.058 -1.157 -1.353", "H -2.472 3.221 -0.633", "H 0.669 1.122 -1.934"], "saddle 1": ["O 2.232 -2.398 -0.116", "Ti 1.756 -1.511 1.466", "O 0.309 -2.365 2.104", "O 3.088 -1.612 2.708", "O 1.371 0.191 1.073", "Ti 0.314 1.682 0.887", "O 1.160 2.908 1.898", "O -1.130 1.173 1.815", "O 1.233 1.851 -1.003", "O 0.832 -0.376 -2.274", "C -0.174 -0.869 -1.715", "O -0.960 -0.274 -0.930", "C -0.503 -2.340 -2.039", "O -1.505 -2.621 -2.676", "O 0.339 -3.256 -1.621", "O -2.032 -1.321 1.270", "O -0.866 3.186 -0.113", "O -2.365 1.905 -1.833", "H 3.020 -2.129 -0.616", "H -0.611 -2.082 1.853", "H 3.836 -0.995 2.755", "H 0.739 3.399 2.624", "H -1.575 0.288 1.757", "H 1.111 -2.889 -1.056", "H 0.945 2.600 -1.549", "H -2.151 2.076 -2.764", "H -1.804 -1.092 0.334", "H -2.926 -1.695 1.268", "H -1.433 3.685 0.497", "H -1.479 2.800 -0.814", "H -1.910 1.060 -1.613", "H 1.139 1.019 -1.576"], "intermediate 1": ["O 1.219 2.707 0.151", "Ti 1.998 1.057 0.494", "O 3.766 1.555 0.454", "O 1.164 0.814 2.157", "O 1.286 0.167 -0.929", "Ti 0.025 -1.112 -1.232", "O 0.453 -1.677 -2.909", "O 0.828 -2.435 -0.173", "O -1.777 -2.376 -1.438", "O -0.998 -0.418 0.431", "C -2.166 -0.465 0.922", "O -3.112 -1.161 0.530", "C -2.410 0.477 2.138", "O -3.537 0.643 2.568", "O -1.373 1.085 2.660", "O 2.867 -1.026 0.891", "O -1.340 0.312 -2.114", "O -1.347 2.579 -0.775", "H 1.391 3.478 0.715", "H 4.471 0.889 0.506", "H 1.494 0.138 2.770", "H -0.133 -2.143 -3.524", "H 0.917 -3.345 -0.495", "H -0.456 0.869 2.284", "H -1.616 -3.322 -1.294", "H -1.523 3.369 -1.307", "H 2.193 -1.696 0.602", "H 3.116 -1.258 1.799", "H -1.368 1.204 -1.646", "H -1.178 0.494 -3.052", "H -0.421 2.688 -0.439", "H -2.434 -2.093 -0.748"], "held point 1": ["O -2.918 -2.027 0.045", "Ti -1.331 -1.664 -0.189", "O -0.636 -1.975 1.770", "O 0.920 -1.705 -0.598", "O -1.240 0.211 0.097", "Ti -0.767 1.809 -0.439", "O -2.134 2.996 -0.643", "O -0.685 2.228 1.744", "O -0.453 1.211 -2.204", "O 0.953 2.745 -0.353", "C 2.237 2.584 -0.285", "O 3.026 3.502 -0.065", "C 2.761 1.153 -0.526", "O 3.452 0.968 -1.542", "O 2.439 0.277 0.338", "O 0.840 0.131 2.463", "O -0.968 -3.729 -0.688", "O -1.327 -1.246 -2.255", "H -1.314 -2.130 2.447", "H -0.057 -1.225 2.105", "H 1.445 -2.511 -0.488", "H -3.062 2.805 -0.433", "H -0.136 1.515 2.168", "H -0.190 1.808 -2.921", "H -0.264 3.069 1.983", "H -0.119 -4.198 -0.696", "H 1.489 0.259 1.716", "H 1.363 0.100 3.279", "H -1.652 -4.382 -0.470", "H 1.497 -0.973 -0.254", "H -0.980 -0.308 -2.409", "H -2.189 -1.298 -2.698"], "intermediate 2": ["O 1.123 -1.426 0.824", "Ti 0.787 -1.104 -1.283", "O 2.231 0.089 -1.220", "O 0.589 -1.476 -3.065", "O -0.443 0.145 -1.003", "Ti -0.935 1.639 -0.011", "O -2.551 0.914 0.551", "O 1.135 2.377 -0.401", "O -1.500 2.830 -1.281", "O -0.947 3.145 1.393", "C -0.357 2.986 2.525", "O -0.294 3.808 3.434", "C 0.309 1.584 2.662", "O 0.118 0.857 1.613", "O 0.925 1.255 3.668", "O 2.281 -2.756 -1.283", "O -2.463 -1.805 0.817", "O -0.599 -2.688 -0.818", "H -3.349 -2.163 0.657", "H 3.158 -0.190 -1.249", "H 1.096 -2.130 -3.571", "H -3.207 1.437 1.037", "H 1.183 3.039 -1.108", "H -1.167 3.730 -1.421", "H -2.555 -0.822 0.735", "H 2.056 -3.553 -1.790", "H 0.673 -2.185 1.226", "H 2.581 -3.070 -0.414", "H 0.793 -0.613 1.302", "H -1.350 -2.381 -0.217", "H 1.696 1.610 -0.708", "H -1.014 -3.081 -1.601"], "saddle 2": ["O -0.741 1.454 -1.046", "Ti -1.199 -0.689 -0.819", "O -2.693 0.029 0.475", "O -1.990 -2.360 -1.007", "O -0.001 -0.915 0.299", "Ti 2.439 -0.109 0.224", "O 1.879 1.264 -0.929", "O 4.164 0.339 0.480", "O 2.452 -1.456 -1.058", "O 0.178 0.650 3.494", "C 1.038 0.238 2.716", "O 1.562 0.917 1.758", "C 1.590 -1.218 2.782", "O 1.319 -1.964 3.719", "O 2.327 -1.498 1.764", "O -1.562 2.063 1.702", "O -2.678 0.009 -2.638", "O 0.158 -0.879 -2.433", "H 4.931 -0.071 0.047", "H -3.571 -0.369 -2.607", "H -2.744 -2.478 -1.608", "H 2.342 2.116 -0.914", "H -0.993 1.937 -0.233", "H 2.376 -2.392 -0.810", "H 0.262 1.491 -1.055", "H -2.807 0.970 -2.667", "H -2.092 2.755 2.126", "H -2.401 0.812 1.032", "H -0.083 -1.448 -3.181", "H -3.552 0.254 0.083", "H 1.050 -1.168 -2.099", "H -0.962 1.717 2.401"], "the products' complex": ["O 1.279 1.834 2.341", "Ti -0.428 0.634 2.331", "O -1.403 1.882 1.319", "O -1.784 -0.869 1.875", "O -0.810 0.836 3.910", "Ti -0.052 -1.431 -1.338", "O -0.178 -2.769 -2.562", "O -1.794 -1.405 -0.624", "O 0.734 -2.353 0.088", "O 2.252 1.764 -0.062", "C 1.686 0.822 -0.632", "O 0.597 0.266 -0.262", "C 2.315 0.185 -1.902", "O 3.339 0.642 -2.399", "O 1.655 -0.838 -2.318", "O -0.925 0.061 -2.660", "O -1.992 2.049 -1.311", "O 0.915 -1.021 2.343", "H -1.840 -1.126 0.892", "H -1.747 1.988 -0.349", "H -1.741 -1.691 2.389", "H 1.729 1.899 1.441", "H 1.965 1.654 3.005", "H 0.828 -3.318 0.060", "H 0.504 -3.007 -3.210", "H -1.682 2.920 -1.600", "H -0.324 0.416 -3.333", "H -2.007 2.481 1.784", "H 1.847 -0.824 2.528", "H -2.521 -0.950 -1.077", "H 0.897 -1.584 1.507", "H -1.313 0.854 -2.174"]}, "run_times": ["search by a learned potential (OrbMol-v2) plus a model of solvation, 3 runs (32 atoms): 733 to 1,151 s each on 32 vCPUs (AMD EPYC).", "convergence of saddles, with the descents to their ends, by B3LYP-D4 in C-PCM water, in PySCF, 51 runs (32 atoms): 162 to 5,990 s each on 16 vCPUs (AMD EPYC, Intel Xeon).", "relaxation of the lowest candidates by B3LYP-D4 in C-PCM water, in PySCF, 16 runs (32 atoms): 359 to 2,135 s each on 16 vCPUs (AMD EPYC, Intel Xeon).", "search by a learned potential (OrbMol-v2) plus a model of solvation, 6 runs (14 to 32 atoms): 144 to 3,126 s each on 16 vCPUs (AMD EPYC, Intel Xeon).", "vibrations by B3LYP-D4 in C-PCM water, in PySCF, 10 runs (32 atoms): 1,314 to 3,141 s each on 32 vCPUs (AMD EPYC, Intel Xeon).", "def2-TZVPD single points in PySCF, in four functionals in SMD water, and in ωB97M-V also in C-PCM and a vacuum, 22 runs (32 atoms): 886 to 1,749 s each on 16 vCPUs (AMD EPYC, Intel Xeon).", "relaxation of the lowest candidates by B3LYP-D4 in C-PCM water, in PySCF, 2 runs (14 to 15 atoms): 361 to 377 s each on 8 vCPUs (AMD EPYC, Intel Xeon).", "vibrations by B3LYP-D4 in C-PCM water, in PySCF, 4 runs (14 to 17 atoms): 163 to 313 s each on 16 vCPUs (AMD EPYC).", "relaxation of the lowest candidates by B3LYP-D4 in C-PCM water, in PySCF, 5 runs (8 to 17 atoms): 131 to 302 s each on 4 vCPUs (AMD EPYC).", "def2-TZVPD single points in PySCF, in four functionals in SMD water, and in ωB97M-V also in C-PCM and a vacuum, 6 runs (8 to 17 atoms): 79 to 500 s each on 4 vCPUs (AMD EPYC, Intel Xeon).", "search by a learned potential (OrbMol-v2) plus a model of solvation, 2 runs (8 to 9 atoms): 61 to 205 s each on 4 vCPUs (AMD EPYC, Intel Xeon).", "vibrations by B3LYP-D4 in C-PCM water, in PySCF, 2 runs (8 to 9 atoms): 72 to 149 s each on 4 vCPUs (AMD EPYC)."]}